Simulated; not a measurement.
{"formula": "NaLi4Ag3F12", "space_group": "Im-3", "property": "magnetic ground state among collinear orders", "method": {"name": "r²SCAN", "program": "dft", "known_error": "On oxides and halides that come out as metals without a U in our tests, it told rightly whether a magnet has a net moment or is an antiferromagnet in 25 of 44, and gave moments to 32 of 38 that have no magnetic order. Its competing phases and elements may have used any of our builds. Put on one zero, their energies agreed within 0.13 meV per atom in nine of ten, but about one magnetic run in fifty ended in another state."}, "notes": ["The moments are spins alone, and a site's is that within a sphere whose radius is about 0.4 of its atom's shortest bond.", "The polarisation is averaged over about 0.1 eV.", "Without a U, r²SCAN can turn an insulating oxide or halide with moments into a metal.", "r²SCAN can give a metal moments that are too large, or that the real one lacks, and can choose the wrong order."], "caution": "Some of these results are doubtful; see the notes after them.", "structure": {"cell": {"a": 7.561}, "sites": [["Na", "2a", 0, 0, 0], ["Li", "8c", 0.25, 0.25, 0.25], ["Ag", "6b", 0, 0.5, 0.5], ["F", "24g", 0, 0.1841, 0.3026]], "relaxed_in": "r²SCAN", "starting_structure": "a calculated one from the Alexandria database"}, "values": {"magnetic_order": "ferromagnetic", "kind_of_order_is_decided_in_this_method": false, "net_moment_μB_per_formula_unit": 2.0, "magnetisation_T": 0.11, "site_moments_μB": {"Ag": 0.37, "F": 0.07}, "spin_polarisation_at_fermi_level_percent": 100, "whole_band_gap_of_the_insulating_spin_eV": 1.94, "list_of_orders": [{"order": "parallel spins", "energy_meV_per_magnetic_atom": 0}, {"order": "spins opposed in all of the Ag–Ag pairs at 3.78 Å", "energy_meV_per_magnetic_atom": 0.2}, {"order": "spins opposed in 2/3 of the Ag–Ag pairs at 3.78 Å", "energy_meV_per_magnetic_atom": 0.6}, {"order": "spins opposed in 1/3 of the Ag–Ag pairs at 3.78 Å", "energy_meV_per_magnetic_atom": 0.6}]}, "ground_state": {"method": "r²SCAN", "program": "dft", "energy_above_hull_meV_per_atom": 11}, "notes_on_the_results": {"notes": ["By their coarse meshes of k-points, the list's energies can be several meV off.", "The magnetic order is undecided, since the lowest states are too close to rank with confidence. One of them has opposed spins and no net moment, and the values are for another.", "This is the lowest state found from five collinear starts. The list's distances and energies, per Ag, are from rougher runs with fewer k-points, on the structure relaxed from parallel spins. With the full k-points, and relaxed only where that promised a gain, the best other state lies 0.2 meV per Ag higher. The list leaves out the state without moments, which lies at +154.", "The ground state's Fermi level lies less than 0.1 eV above a gap of about 1.0 eV, with 2 electrons between them for every 20 atoms, and less than 0.1 eV below a gap of about 0.9 eV, with 1 hole between them for every 20 atoms. It is a half-metal, with its gap in the minority spin."]}}